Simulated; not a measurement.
{"formula": "C10H20MgO12", "space_group": "P-1", "property": "relaxed structure and formation energy", "method": {"name": "r²SCAN+rVV10", "program": "dft", "known_error": "On molecular and organic crystals with hydrogen in our tests, none with a Hubbard U, it put 14 formation energies 0.1 eV per atom below their measured enthalpies, and made volumes 5% too small, on average. Its competing phases and elements may have used any of our builds. Put on one zero, their energies agreed within 0.13 meV per atom in nine of ten, but about one magnetic run in fifty ended in another state."}, "notes": ["The hull is built from a list of measured and predicted phases of these elements, in the same method. Most of those were relaxed by a learned potential and then loosely by DFT, which in a few left the potential's cell as it was.", "The formation energy leaves out zero-point energy, which matters with so much hydrogen.", "The cohesive energy is relative to free atoms, and not to free molecules.", "An organic compound can lie far above the hull and still keep, since its bonds change only over high barriers.", "The groups are judged by their atoms' distances, and leave out bonds to metals.", "A label such as H1 counts that element's sites, in the structure's order.", "The formation energy is relative to hcp Mg, H₂ molecules, graphite and O₂ molecules.", "Our list of phases has no other structure of this formula, so none was compared.", "In a crystal of molecules, the gap in r²SCAN+rVV10 was typically 35 to 45% narrower than by G₀W₀ in our tests."], "structure": {"cell": {"a": 5.301, "b": 6.391, "c": 11.321, "alpha": 101.9, "beta": 93.22, "gamma": 107.42}, "sites": [["Mg", "1a", 0, 0, 0], ["H", "2i", 0.0195, 0.1344, 0.7991], ["H", "2i", 0.1236, 0.7191, 0.7137], ["H", "2i", 0.1795, 0.1878, 0.4245], ["H", "2i", 0.2188, 0.6983, 0.0427], ["H", "2i", 0.3194, 0.2544, 0.8608], ["H", "2i", 0.2921, 0.0717, 0.5935], ["H", "2i", 0.3551, 0.777, 0.9331], ["H", "2i", 0.34, 0.1439, 0.2], ["H", "2i", 0.3388, 0.3675, 0.1595], ["H", "2i", 0.4383, 0.7371, 0.4543], ["C", "2i", 0.0694, 0.6238, 0.6198], ["C", "2i", 0.1014, 0.3238, 0.4587], ["C", "2i", 0.1716, 0.4486, 0.5789], ["C", "2i", 0.3663, 0.7736, 0.2735], ["C", "2i", 0.4488, 0.2358, 0.6225], ["O", "2i", 0.1576, 0.133, 0.8616], ["O", "2i", 0.1929, 0.7611, 0.9722], ["O", "2i", 0.2633, 0.9286, 0.2941], ["O", "2i", 0.3285, 0.2075, 0.1292], ["O", "2i", 0.3398, 0.4114, 0.6622], ["O", "2i", 0.3305, 0.6321, 0.1729]], "relaxed_in": "r²SCAN+rVV10", "before_relaxation": {"source": "a measured one from the Crystallography Open Database", "space_group": "P-1", "cell": {"a": 5.568, "b": 6.366, "c": 11.62, "alpha": 102.11, "beta": 95.59, "gamma": 106.68}, "sites": [["Mg", "1a", 0, 0, 0], ["H", "2i", 0.02, 0.143, 0.814], ["H", "2i", 0.108, 0.6896, 0.7006], ["H", "2i", 0.1696, 0.2158, 0.4276], ["H", "2i", 0.23, 0.712, 0.0295], ["H", "2i", 0.275, 0.238, 0.865], ["H", "2i", 0.3033, 0.0889, 0.5874], ["H", "2i", 0.319, 0.786, 0.933], ["H", "2i", 0.34, 0.159, 0.1874], ["H", "2i", 0.351, 0.3535, 0.149], ["H", "2i", 0.4641, 0.7324, 0.4408], ["C", "2i", 0.0653, 0.6132, 0.6202], ["C", "2i", 0.1017, 0.3299, 0.4567], ["C", "2i", 0.1661, 0.4452, 0.5775], ["C", "2i", 0.3913, 0.7873, 0.2731], ["C", "2i", 0.4373, 0.2318, 0.6209], ["O", "2i", 0.1346, 0.1404, 0.8669], ["O", "2i", 0.1922, 0.7651, 0.9701], ["O", "2i", 0.2882, 0.936, 0.2949], ["O", "2i", 0.3253, 0.2121, 0.1273], ["O", "2i", 0.3307, 0.404, 0.6609], ["O", "2i", 0.3677, 0.6571, 0.1713]]}}, "values": {"formation_energy_eV_per_atom": -0.827, "energy_above_hull_meV_per_atom": 123, "cohesive_energy_eV_per_atom": 4.54, "band_gap_eV": 3.38, "gap_is_direct": true, "least_direct_gap_eV": 3.38, "density_g_per_cm3": 1.67, "volume_Å3_per_atom": 8.26, "magnetic_order": "none", "covalent_groups_of_non_metals_per_formula_unit": {"H2O": 6, "C10H8O6": 1}, "dimensions_of_bonding": 0, "is_polar": false, "nearest_neighbours_Å": {"H–O": 0.97, "H–C": 1.08, "C–O": 1.26, "Mg–O": 2.04}, "neighbours": {"Mg": "6 O (2 at 2.04, 2 at 2.06 and 2 at 2.11 Å) [MgO₆ octahedron, angles 87 to 93°]", "H1, H4 and H9": "1 O at 0.99 Å, facing 1 O at 1.68 to 1.74 Å (O–H···O 164 to 168°)", "H2, H3, H6 and H10": "1 C at 1.08 to 1.10 Å", "H5, H7 and H8": "1 O at 0.97 to 0.98 Å, facing 1 O at 1.84 to 1.87 Å (O–H···O 153 to 174°)", "C1 and C2": "1 H at 1.08 to 1.09 Å and 2 C at 1.39 to 1.40 Å (C–C–C 120°)", "C3": "1 O at 1.37 Å and 2 C at 1.39 and 1.40 Å", "C4": "2 O at 1.26 Å (125° apart) and 1 C at 1.51 Å", "C5": "2 H at 1.10 Å (108° apart), 1 O at 1.42 Å and 1 C at 1.51 Å (O–C–C 109°)", "O1, O2 and O4": "2 H at 0.97 to 0.99 Å (106 to 108° apart) and 1 Mg at 2.04 to 2.11 Å", "O3 and O6": "1 C at 1.26 Å", "O5": "2 C at 1.37 and 1.42 Å (117° apart)"}, "lowest_mixture_of_other_formulas": [{"formula": "H2O", "space_group": "R-3", "share_of_atoms": 0.663, "formation_energy_eV_per_atom": -1.067, "structure_is_from": "the Materials Project"}, {"formula": "C", "share_of_atoms": 0.221}, {"formula": "MgCO3", "space_group": "R-3c", "share_of_atoms": 0.058, "formation_energy_eV_per_atom": -2.26, "structure_is_from": "the Materials Project"}, {"formula": "Mg(OH)2", "space_group": "P-3m1", "share_of_atoms": 0.058, "formation_energy_eV_per_atom": -1.908, "structure_is_from": "the Materials Project"}], "energy_above_that_mixture_meV_per_atom": 123}, "measured": ["Measured at an unlisted temperature: a = 5.568 Å, b = 6.366 Å, c = 11.620 Å, α = 102.11°, β = 95.59° and γ = 106.68° (Yang et al., Acta Crystallographica E, 2005; COD 2205128). The relaxed volume is 6.6% smaller. In the measured cell, the relaxed fractional coordinates put every atom within 0.26 Å of its measured place.", "Measured: volume 8.84 Å³/atom (296 K, diffraction)."], "notes_on_the_results": {"notes": ["DFT reaches this structure both by itself and after a learned potential has taken the relaxation's first steps. No distortion of lower symmetry was looked for, except any that an order of spins or orbitals brings, so the crystal may be unstable against one.", "Its volume ends 7% smaller than in the measured structure from which it began. The calculation leaves out thermal and zero-point expansion.", "The strongest bonds, judged by their lengths, form separate C₁₀H₈O₆ and MgO₆H₁₂ groups, and the shortest contact between those is H–O at 1.68 Å. Between atoms other than H it is O–O at 2.64 Å.", "No moments survive from a start with parallel spins.", "The band gap is direct, at the zone-boundary point k = (0.5, −0.5, 0.5). Here k is in the reciprocal axes of the conventional cell."]}, "run_times": {"relaxation_and_ground_state": ["The learned potential PET-MAD, first guess at the structure, which DFT may not use (43 atoms): 35 s on 4 vCPUs (AMD EPYC).", "r²SCAN+rVV10 single point, 2 runs (43 atoms, 30 k-points, spin-polarised): 9 s each on 16 vCPUs (AMD EPYC).", "r²SCAN+rVV10 relaxation, 5 runs (43 atoms): from 8 s (30 k-points, 2 steps) to 24 s (30 k-points, 13 steps) on 16 vCPUs (AMD EPYC), summing to 86 s.", "r²SCAN+rVV10 single point with band energies, 3 runs (43 atoms, 30 k-points): from 15 s (bands at 60 k-points) to 18 s (bands at 111 k-points) on 16 vCPUs (AMD EPYC), summing to 48 s.", "Together these used 43 vCPU-minutes."]}}